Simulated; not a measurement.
{"formula": "AgBi5Te8", "space_group": "F-43m", "property": "phonon spectrum", "method": {"name": "harmonic phonons by finite displacements in r²SCAN+rVV10", "program": "The DFT code for the forces and phonopy 4.13 for the interpolation, with our own scripts for the force constants and sums", "known_error": "In our tests of r²SCAN on insulators without moments, the highest optical frequency at Γ, without any longitudinal shift, was typically 1.3% from the measured one (91 crystals) and the entropy at 298 K 1.2% (62), with nine in ten within about 6 and 4%, but one soft polar mode was 30% too low."}, "notes": ["The force constants are from frozen waves at 3 distinct wavevectors, on a superlattice that is at least 18 Å across.", "The LO–TO splitting is from Born charges and ε∞ found by perturbation theory with r²SCAN.", "The optical frequencies at Γ are without the shift of the longitudinal modes.", "The sums over the modes are given whether or not the crystal survives to each temperature, and leave out anharmonicity and thermal expansion.", "An instability between the calculated wavevectors could be missed, as could a weak one to a uniform strain.", "The Debye temperature is that of a Debye spectrum with the same mean frequency, and can lie far from the usual one, which rests on the sound waves.", "The dispersion's lines are in the reciprocal axes of the conventional cell, and run from Γ up to the wave that doubles the primitive cell. A point with * is interpolated, which is least sure for the lowest branches, and can make a real mode imaginary. At ζ = 0 the longitudinal modes have their shift for that direction.", "The vibrations are calculated without spin–orbit coupling, which can shift them with such heavy atoms.", "The remaining notes are on the crystal's structure and ground state.", "The ground state's two gaps alone don't show whether spin–orbit coupling has inverted the bands.", "r²SCAN+rVV10 puts Cu's and Ag's filled d levels too high, so such a compound's gap is typically 0.6 to 1.1 eV too narrow, and can close.", "With spin–orbit coupling a gap in r²SCAN+rVV10 is usually too narrow, unless the bands are inverted, so it needn't be nearer the real one than the gap without."], "structure": {"cell": {"a": 12.811}, "sites": [["Ag", "4a", 0, 0, 0], ["Bi", "4c", 0.25, 0.25, 0.25], ["Bi", "16e", 0.6308, 0.6308, 0.6308], ["Te", "16e", 0.3843, 0.3843, 0.3843], ["Te", "16e", 0.8728, 0.8728, 0.8728]], "relaxed_in": "r²SCAN+rVV10", "starting_structure": "a calculated one from the Alexandria database"}, "values": {"has_imaginary_modes": false, "highest_frequency_cm-1": 146, "optical_frequencies_at_gamma_cm-1": [23, 23, 23, 29, 29, 29, 35, 35, 56, 56, 56, 78, 78, 78, 79, 79, 80, 80, 80, 90, 91, 91, 91, 95, 95, 95, 96, 96, 102, 102, 102, 126, 126, 126, 136, 139, 139, 139, 142], "highest_longitudinal_frequency_at_gamma_cm-1": 144, "frequencies_at_zone_boundary_cm-1": {"X": [13, 13, 23, 23, 26, 34, 35, 36, 36, 41, 50, 56, 61, 61, 69, 69, 74, 74, 76, 76, 78, 79, 92, 92, 93, 96, 96, 97, 97, 99, 103, 105, 105, 113, 124, 124, 130, 132, 132, 134, 134, 136], "L": [13, 13, 21, 22, 22, 32, 32, 34, 34, 39, 45, 54, 64, 66, 66, 70, 74, 74, 78, 78, 83, 83, 88, 88, 92, 92, 93, 93, 98, 98, 102, 102, 104, 112, 124, 124, 128, 132, 132, 133, 139, 146]}, "dispersion_cm-1": {"(ζ, 0, 0)": {"ζ = 0": [0, 0, 0, 23, 23, 23, 29, 29, 30, 35, 35, 56, 56, 57, 78, 78, 78, 79, 79, 80, 80, 86, 90, 91, 91, 91, 95, 95, 96, 96, 99, 102, 102, 103, 126, 126, 136, 136, 139, 139, 142, 144], "ζ = 1/2*": [11, 11, 22, 22, 23, 30, 33, 33, 34, 35, 39, 55, 58, 58, 73, 73, 78, 78, 80, 81, 81, 81, 87, 89, 89, 92, 94, 96, 96, 97, 101, 105, 105, 109, 124, 124, 130, 136, 136, 136, 139, 141], "ζ = 1": [13, 13, 23, 23, 26, 34, 35, 36, 36, 41, 50, 56, 61, 61, 69, 69, 74, 74, 76, 76, 78, 79, 92, 92, 93, 96, 96, 97, 97, 99, 103, 105, 105, 113, 124, 124, 130, 132, 132, 134, 134, 136]}, "(ζ, ζ, 0)": {"ζ = 0": [0, 0, 0, 23, 23, 23, 29, 29, 30, 35, 35, 56, 56, 57, 78, 78, 78, 79, 79, 80, 80, 86, 90, 91, 91, 91, 95, 95, 96, 96, 99, 102, 102, 103, 126, 126, 136, 136, 139, 139, 142, 144], "ζ = 1/2*": [14, 18, 20, 23, 23, 29, 33, 34, 37, 40, 46, 50, 61, 64, 70, 71, 74, 76, 78, 78, 80, 84, 88, 88, 92, 92, 94, 95, 98, 100, 102, 103, 103, 112, 123, 125, 129, 131, 132, 136, 138, 142], "ζ = 1": [13, 13, 23, 23, 26, 34, 35, 36, 36, 41, 50, 56, 61, 61, 69, 69, 74, 74, 76, 76, 78, 79, 92, 92, 93, 96, 96, 97, 97, 99, 103, 105, 105, 113, 124, 124, 130, 132, 132, 134, 134, 136]}, "(ζ, ζ, ζ)": {"ζ = 0": [0, 0, 0, 23, 23, 23, 29, 29, 30, 35, 35, 56, 56, 57, 78, 78, 78, 79, 79, 80, 80, 86, 90, 91, 91, 91, 95, 95, 96, 96, 99, 102, 102, 103, 126, 126, 136, 136, 139, 139, 142, 144], "ζ = 1/4*": [10, 10, 22, 22, 22, 31, 31, 31, 35, 35, 36, 51, 59, 59, 74, 76, 77, 77, 80, 80, 82, 82, 87, 87, 92, 93, 94, 94, 97, 97, 101, 103, 103, 108, 125, 125, 131, 135, 135, 136, 140, 145], "ζ = 1/2": [13, 13, 21, 22, 22, 32, 32, 34, 34, 39, 45, 54, 64, 66, 66, 70, 74, 74, 78, 78, 83, 83, 88, 88, 92, 92, 93, 93, 98, 98, 102, 102, 104, 112, 124, 124, 128, 132, 132, 133, 139, 146]}}, "density_of_states": {"bin_width_cm-1": 10, "percent_of_modes": [0, 4, 8, 11, 2, 3, 6, 13, 8, 15, 8, 2, 7, 10, 2]}, "mean_frequency_cm-1": 79, "mean_frequency_by_element_cm-1": {"Ag": 70, "Bi": 68, "Te": 87}, "debye_temperature_of_the_mean_frequency_K": 152, "widest_gap_cm-1": 8, "branch_groups": [{"branches": 34, "range_cm-1": [0, 114], "kinetic_energy_percent": {"Te": 53, "Bi": 39}}, {"branches": 8, "range_cm-1": [122, 146], "kinetic_energy_percent": {"Te": 73, "Bi": 23}}], "zero_point_energy_meV_per_atom": 14.7, "vibrational_free_energy_meV_per_atom": {"50 K": 12, "100 K": 1, "200 K": -36, "298 K": -86, "600 K": -282, "1000 K": -602}, "vibrational_entropy_J_per_K_mol_atoms": {"50 K": 13.7, "100 K": 27.2, "200 K": 43.3, "298 K": 53.0, "600 K": 70.4, "1000 K": 83.1}, "isochoric_heat_capacity_J_per_K_mol_atoms": {"50 K": 16.2, "100 K": 22.0, "200 K": 24.1, "298 K": 24.6, "600 K": 24.9, "1000 K": 24.9}, "isochoric_specific_heat_at_298_K_J_per_g_K": 0.158, "mean_on_site_force_constant_N_per_m": {"Ag": 37, "Bi": 75, "Te": 67}, "rms_displacement_along_one_axis_at_298_K_Å": {"Ag": 0.182, "Bi": 0.174, "Te": 0.167}, "rms_displacement_along_one_axis_at_0_K_Å": {"Ag": 0.054, "Bi": 0.043, "Te": 0.046}}, "ground_state": {"method": "r²SCAN+rVV10", "program": "dft", "energy_above_hull_meV_per_atom": 90, "magnetic_order": "none"}, "notes_on_the_results": {"notes": ["The zone's boundary is listed only where a wave doubles the cell. The softest mode there has 52% of its kinetic energy on Te and 47% on Bi, and moves the atoms mostly across the wavevector."]}, "run_times": {"this_property": ["r²SCAN+rVV10 single point (14 atoms, 4×4×4 k-mesh): 32 s on 4 vCPUs (AMD EPYC).", "r²SCAN+rVV10 single point, 24 runs: from 21 s (14 atoms, 4×4×4 k-mesh) to 85 s (28 atoms, 32 k-points) on 16 vCPUs (AMD EPYC), summing to 22 min.", "r²SCAN DFPT permittivity and Born charges with their ground state (14 atoms, 4×4×4 k-mesh, further k-points of its own for the field's response): 46 s on 16 vCPUs (AMD EPYC).", "phonopy, phonon spectrum and thermal properties from given force constants (14 atoms): 2 s on 4 vCPUs (AMD EPYC).", "phonopy, phonon density of states from given force constants (14 atoms): 2 s on 4 vCPUs (AMD EPYC).", "phonopy, phonon dispersion from given force constants (14 atoms): 2 s on 4 vCPUs (AMD EPYC).", "Together these used 6.2 vCPU-hours."]}}